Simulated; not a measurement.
{"reaction": "BCl2(NEt2) → BCl2 + NEt2", "what": "Loss of NEt2 from dichloro(diethylamino)borane as a radical, in the gas", "ligands": {"NEt2": "diethylamido"}, "about": "Each species is calculated as one uncharged molecule in vacuum, in its lowest form found, whatever its form in a real solid, liquid or vapour. Molecules are chosen to fill series, and some have never been made.", "series": ["Loss of NEt2 from MCl2(NEt2) as a radical, in the gas", "Loss of X from BCl2X as a radical, in the gas", "Loss of NEt2 from B(NEt2)Z2 as a radical, in the gas"], "method": {"program": "The DFT code, in Gaussian basis sets, with all electrons and scalar relativity (X2C).", "structures": "Shapes, conformers and spins were searched with the learned potential OrbMol-v2. The lowest few of each spin were then relaxed in PBE0-D3(BJ), which also gave the harmonic vibrations. That used x2c-TZVPPall on C and H, and the energies' basis on other atoms.", "energies": "Single points on those structures, each with a search for lower electronic states, in x2c-TZVPPall (quadruple zeta from K on) with added diffuse functions, and with no counterpoise correction. Open shells are unrestricted, and so is a singlet where that lowers it. Each species has the spin that is lowest in ωB97M-V, which is the main method. ωB97M(2) is a double hybrid.", "CCSD(T)": "On restricted Hartree–Fock orbitals, in x2c-TZVPPall, plus MP2's change on going to x2c-QZVPPall with added diffuse functions. Hf to Hg instead have cc-pwCVTZ-PP and cc-pwCVQZ-PP, with core potentials. The valence is correlated, with any shells just under it, and the rest is frozen. It isn't extrapolated to a complete basis.", "thermal_terms": "An ideal gas at 1 bar, of rigid rotors with PBE0-D3(BJ)'s unscaled harmonic vibrations. The entropy of modes under about 100 cm⁻¹ is damped by Grimme's formula. Only one conformer counts, so entropies and free energies of floppy molecules are rough. All the methods share these terms, and the spin–orbit shift.", "charges_and_bond_orders": "Intrinsic charges and spin populations come from the DFT code's own form of intrinsic atomic orbitals, and bond orders are Wiberg–Mayer indices in similar orbitals.", "spin_orbit_coupling": "Only degenerate radicals' first-order lowering is counted, from their PBE0 orbitals, or for a free atom from the DFT code's built-in PBE atom."}, "check_against_measurements": "This reaction counts as unchecked, as the check had too few cases like it. On 36 measured main-group bond enthalpies (nearly all to H, halogens or alkyls, and none of them to Ga or In), ωB97M-V is off by a mean of 10 kJ/mol (3.1%), and passes the marks that were set beforehand.", "check_of_the_search": "Of 139 random reactions that were searched again, with 2.5 times the effort and other random starts, 0 of 263 species and 2 of 32 saddles came out over 4 kJ/mol lower. The largest fall in a barrier was 41 kJ/mol (13%). The reaction enthalpies moved by a mean of 0.1 kJ/mol (0.04%). That leaves out 1 whose repeat hadn't ended.", "products_less_reactants": {"enthalpy_at_298_K_kJ_per_mol": {"ωB97M-V": 527.6, "PBE0-D3(BJ)": 503.3, "r²SCAN-D4": 480.7, "ωB97M(2)": 530.5, "CCSD(T)": 524.1}, "agreement": "The 5 values agree on its sign. They span 50 kJ/mol, or 9% of ωB97M-V's.", "its_parts_kJ_per_mol": {"ωB97M-V electronic energy": 546.9, "spin–orbit shift": 0.0, "PBE0-D3(BJ) zero-point energy": -23.1, "heating to 298 K": 3.8}, "PBE0-D3(BJ)_entropy_at_298_K_J_per_mol_K": 199, "ωB97M-V_Gibbs_energy_at_1_bar_kJ_per_mol": {"298 K": 468, "500 K": 427, "700 K": 387}, "D3(BJ)_dispersion's_part_of_PBE0's_value_kJ_per_mol": 16.7}, "the_broken_bond_in_PBE0-D3(BJ)": {"ligand": "NEt2", "distances_Å": {"B–N": 1.385}, "bond_order": 1.33, "relaxed_force_constant_N_per_m": 673, "ligand's_intrinsic_charge_e": 0.03, "ligand's_Bader_charge_e": -0.67, "electronic_energy_to_part_the_unrelaxed_fragments_kJ_per_mol": 547, "their_relaxation_afterwards_kJ_per_mol": {"the rest": -10, "the ligand": -16}}, "ceilings_on_the_rate": {"method": "A rough ceiling, as no path was searched: the equilibrium constant, times the rate at which the two products would rejoin if every collision of hard spheres 5 Å across did so, and at most kT/h. A barrier to rejoining, a change of spin or the need to line up makes the real rate lower, perhaps by powers of ten. It's the forward rate alone, in the high-pressure limit, so a small molecule at a reactor's pressure can be far slower, and a surface far faster. The rates aren't checked against measurements, and an error of 10 kJ/mol changes one 8-fold at 300 °C. The methods share their entropies, whose error can be tenfold too, and isn't in the spread.", "200 °C": {"log10_of_the_rate_per_s": {"ωB97M-V": -38.0, "PBE0-D3(BJ)": -35.3, "r²SCAN-D4": -32.8, "ωB97M(2)": -38.3, "CCSD(T)": -37.6}, "spread_across_methods_in_powers_of_ten": 5.5, "in_ωB97M-V": {"set_by": "the products' parting", "ΔH_kJ_per_mol": 527, "log10_of_the_prefactor_of_exp(−ΔH/RT)_per_s": 20.2}}, "300 °C": {"log10_of_the_rate_per_s": {"ωB97M-V": -27.9, "PBE0-D3(BJ)": -25.6, "r²SCAN-D4": -23.6, "ωB97M(2)": -28.1, "CCSD(T)": -27.5}, "spread_across_methods_in_powers_of_ten": 4.5, "in_ωB97M-V": {"set_by": "the products' parting", "ΔH_kJ_per_mol": 526, "log10_of_the_prefactor_of_exp(−ΔH/RT)_per_s": 20.1}}, "400 °C": {"log10_of_the_rate_per_s": {"ωB97M-V": -20.7, "PBE0-D3(BJ)": -18.9, "r²SCAN-D4": -17.1, "ωB97M(2)": -21.0, "CCSD(T)": -20.5}, "spread_across_methods_in_powers_of_ten": 3.9, "in_ωB97M-V": {"set_by": "the products' parting", "ΔH_kJ_per_mol": 526, "log10_of_the_prefactor_of_exp(−ΔH/RT)_per_s": 20.0}}}, "species": [{"species": "BCl2(NEt2)", "name": "dichloro(diethylamino)borane", "formula": "C4H10BCl2N", "spin": "singlet", "starts_relaxed": {"by the learned potential": 32, "by DFT, until clearly higher": 3}, "in_PBE0-D3(BJ)": {"bonds_to_the_centre": [{"ligand": "Cl", "count": 2, "distances_Å": {"B–Cl": 1.77}, "bond_order": 1.11, "relaxed_force_constant_N_per_m": 321, "ligand's_intrinsic_charge_e": -0.12}, {"ligand": "NEt2", "count": 1, "distances_Å": {"B–N": 1.385}, "bond_order": 1.33, "relaxed_force_constant_N_per_m": 673, "ligand's_intrinsic_charge_e": 0.03}], "angles_degrees": {"Cl–B–Cl": [117], "Cl–B–N": [122]}, "centre's_charge_e": {"intrinsic": 0.21, "Bader": 2.11}, "dipole_moment_D": 3.25, "highest_filled_level_eV": -7.43, "orbital_gap_eV": 7.15, "zero_point_energy_kJ_per_mol": 387.6, "entropy_at_298_K_J_per_mol_K": 408, "strongest_harmonic_infrared_bands_[cm⁻¹,km/mol]": [[926, 99], [971, 134], [1222, 95], [1304, 76], [1535, 216]], "atoms_Å": "B 0.000 0.000 0.000; Cl 1.381 -0.093 1.102; Cl 0.301 0.675 -1.608; C -2.648 -1.645 -1.274; C -2.421 -0.359 -0.501; N -1.260 -0.434 0.379; C -1.539 -1.004 1.691; C -2.033 0.034 2.682; H -1.803 -1.846 -1.933; H -2.769 -2.498 -0.604; H -3.550 -1.568 -1.885; H -2.287 0.472 -1.191; H -3.294 -0.125 0.114; H -2.283 -1.794 1.565; H -0.634 -1.479 2.069; H -2.930 0.538 2.318; H -1.265 0.788 2.856; H -2.275 -0.436 3.637"}}, {"species": "BCl2", "name": "boron dichloride", "formula": "BCl2", "spin": "doublet", "⟨S²⟩_in_ωB97M-V": 0.752, "starts_relaxed": {"by the learned potential": 8, "by DFT, until clearly higher": 3}, "in_PBE0-D3(BJ)": {"bonds_to_the_centre": [{"ligand": "Cl", "count": 2, "distances_Å": {"B–Cl": 1.719}, "bond_order": 1.35, "relaxed_force_constant_N_per_m": 373, "ligand's_intrinsic_charge_e": -0.01}], "angles_degrees": {"Cl–B–Cl": [125]}, "centre's_charge_e": {"intrinsic": 0.02, "Bader": 1.42}, "centre's_intrinsic_spin_population": 0.88, "dipole_moment_D": 0.28, "highest_filled_level_eV": -6.45, "orbital_gap_eV": 4.4, "zero_point_energy_kJ_per_mol": 11.9, "entropy_at_298_K_J_per_mol_K": 270, "strongest_harmonic_infrared_bands_[cm⁻¹,km/mol]": [[282, 1], [703, 19], [1008, 388]], "atoms_Å": "B 0.000 0.000 0.000; Cl -1.614 -0.338 0.486; Cl 0.955 -0.980 -1.041"}}, {"species": "NEt2", "name": "diethylaminyl radical", "formula": "C4H10N", "smiles": "CC[N]CC", "spin": "doublet", "⟨S²⟩_in_ωB97M-V": 0.754}], "run_times": ["search over shapes, conformers and spins, with the learned potential OrbMol-v2, 3 runs (3 to 18 atoms): 9 to 113 s each on 4 vCPUs (AMD EPYC, Intel Xeon).", "PBE0-D3(BJ) relaxations and vibrations, in the DFT code (18 atoms): 174 s on 8 vCPUs (AMD EPYC).", "single points in four functionals, with PBE0's charges and bond orders, in the DFT code (18 atoms): 111 s on 8 vCPUs (AMD EPYC).", "PBE0-D3(BJ) relaxations and vibrations, in the DFT code, 2 runs (3 to 15 atoms): 48 to 58 s each on 4 vCPUs (AMD EPYC, Intel Xeon).", "single points in four functionals, with PBE0's charges and bond orders, in the DFT code, 2 runs (3 to 15 atoms): 13 to 64 s each on 4 vCPUs (AMD EPYC).", "CCSD(T) in a triple-zeta basis, and MP2 in a quadruple-zeta one, in the DFT code, 2 runs (15 to 18 atoms): 129 to 366 s each on 16 vCPUs (AMD EPYC).", "CCSD(T) in a triple-zeta basis, and MP2 in a quadruple-zeta one, in the DFT code (3 atoms): 8 s on 4 vCPUs (AMD EPYC).", "PBE0-D3(BJ) single points of the two unrelaxed fragments, in the DFT code (15 atoms): 6 s on 4 vCPUs (AMD EPYC)."]}